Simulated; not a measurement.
{"formula": "Au9Sn", "space_group": "C2/m", "property": "Bader charges", "method": {"name": "r²SCAN, with Bader's analysis of the density", "program": "our DFT code", "known_error": "In our tests on over 100 crystals, our DFT code's and VASP's mean charges of an element differed by 0.01 e in the median, and by about 0.3 e at most, in perchlorates, where our DFT code's match a calculation with all the electrons."}, "notes": ["Sites are numbered by element in the order of the structure's list, and are given only where an element's atoms differ by 0.05 e or more.", "A Bader charge is not an oxidation state: in a salt it's usually smaller, and in an alloy it also counts how the atoms share the space.", "Our own script averages the atoms' charges, and gives any maximum of the density on a bond between two like atoms of a non-metal or metalloid to those atoms.", "Electrons between the atoms, as in an electride, count as an atom's unless the density has a maximum there.", "The values leave out spin–orbit coupling."], "values": {"mean_charges_e": {"Au": -0.1, "Sn": 0.87}, "charges_of_unlike_sites_e": {"Au1": 0.0, "Au2": -0.14, "Au3": -0.21, "Au4": -0.01, "Au5": -0.07}, "mean_basin_volumes_Å3": {"Au": 18.2, "Sn": 16.8}}, "structure": {"cell": {"a": 9.387, "b": 4.182, "c": 9.223, "beta": 88.4}, "sites": [["Au", "2a", 0, 0, 0], ["Au", "4i", 0.1004, 0, 0.2936], ["Au", "4i", 0.2015, 0, 0.6034], ["Au", "4i", 0.2983, 0, 0.9021], ["Au", "4i", 0.4, 0, 0.1958], ["Sn", "2d", 0, 0.5, 0.5]], "relaxed_in": "r²SCAN", "starting_structure": "a calculated one, made by putting other elements into a structure from the Materials Project or the Crystallography Open Database and relaxing it with the learned potential PET-OMat"}, "ground_state": {"method": "r²SCAN", "program": "our DFT code", "energy_above_hull_meV_per_atom": 32, "magnetic_order": "none"}, "run_times": {"this_property": ["Our DFT code, r²SCAN single point with Bader charges (10 atoms, 576 k-points): 18 s on 16 vCPUs (AMD EPYC)."]}}